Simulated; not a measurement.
{"formula": "PtSe2", "space_group": "R-3m", "property": "large polarons", "method": {"name": "r²SCAN+rVV10, by Fröhlich's model and Feynman's solution of it, from the band masses, the Born charges and the vibrations at Γ, with the response to a field in r²SCAN", "program": "dft", "known_error": "In our tests on six simple semiconductors and halides, the electrons' coupling lay within 20% of the value that follows from measurements in five (listed by Devreese, arXiv:cond-mat/0004497) and was half of it in CuCl (whose measured phonon we took from memory), and holes, edges of d or f bands and compounds of Pb, Bi or Po weren't tested."}, "notes": ["Spin–orbit coupling is left out. Where the edge is made of the p, d or f levels of Pt or Se, it can change a mass severalfold, and the other values change with the mass.", "Masses are in electron masses, at the polar phonons' energy from each band edge, and α is the Fröhlich coupling. The model leaves out short-range forces, which can trap a carrier whatever its α.", "Here k is in the reciprocal vectors of the cell that is given."], "caution": "Some of these results are doubtful; see the notes after them.", "values": {"electron_frohlich_coupling": null, "electron_polaron_binding_meV": null, "electron_polaron_mass_m_e": null, "hole_frohlich_coupling": 0.071, "hole_polaron_binding_meV": 2.0, "hole_polaron_mass_m_e": 1.0, "mean_longitudinal_polar_phonon_meV": 28}, "structure": {"cell": {"a": 3.692, "c": 17.276}, "sites": [["Pt", "3a", 0, 0, 0], ["Se", "6c", 0, 0, 0.2568]], "relaxed_in": "r²SCAN+rVV10", "starting_structure": "a calculated one from the Open Quantum Materials Database"}, "ground_state": {"method": "r²SCAN+rVV10", "program": "dft", "energy_above_hull_meV_per_atom": 10, "magnetic_order": "none"}, "notes_on_the_results": {"notes": ["ε∞ is 14.42 and ε₀ is 15.1, and 1/ε∞ − 1/ε₀, as a mean over directions, is 0.00284. The longitudinal polar modes that screen most lie at about 28 meV.", "Electrons, at a point near k = (0.25, 0.25, 0): the conductivity mass is 0.41, and α uses ⟨√m⟩² = 0.44. Summed over the polar modes, α is 0.04, and with a mean phonon of 28 meV the length √(ħ/2mω) is 17.5 Å. The polaron is bound by 1.2 meV, and its mass is 0.42. None of these numbers for the electrons counts as a value, since in r²SCAN+rVV10 another valley at a point near k = (0.26, 0, 0.95), or a flat stretch of the band, lies within 0.05 eV of their edge, and the model leaves that out.", "Holes, at a point near k = (0.06, 0.02, 0): the conductivity mass is 1.0, and α uses ⟨√m⟩² = 1.2. Summed over the polar modes, α is 0.07, and with a mean phonon of 28 meV the length √(ħ/2mω) is 10.6 Å. The polaron is bound by 2.0 meV, and its mass is 1.0. With the band's anisotropy, the coupling is taken to add to the polaron's mass as α = 0.08 would in a round band. By direction and band, the masses run from about 0.53 to 3.5 or more, so one mass stands for them only roughly.", "With so narrow a calculated gap, ε∞ and a light band's mass can be far off, and the polarons' values with them.", "The remaining notes are on the crystal's structure and ground state.", "The crystal lies 10 meV per atom above another structure of this formula, a measured one (COD 1539198) in space group P-3m1.", "In r²SCAN+rVV10, a gap as narrow as this crystal's is often half the real one, or less."]}, "run_times": {"this_property": ["r²SCAN+rVV10 finite-difference Γ-point phonons with their ground state (3 atoms, 338 k-points): 10 s on 16 vCPUs (AMD EPYC).", "r²SCAN DFPT permittivity and Born charges with their ground state (3 atoms, 338 k-points, 1,728-point k-mesh for the density and further k-points of its own for the field's response): 81 s on 4 vCPUs (AMD EPYC).", "r²SCAN+rVV10 single point with band energies, 5 runs (3 atoms, 338 k-points): from 4 s (bands at 1 k-point) to 11 s (bands at 393 k-points) on 4 vCPUs (AMD EPYC), summing to 32 s.", "Together these used 10 vCPU-minutes."]}}